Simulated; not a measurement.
{"formula": "HfMo2Be9", "space_group": "R-3m", "property": "relaxed structure and formation energy", "method": {"name": "r²SCAN", "program": "dft", "known_error": "On alloys and other crystals with few anions or none in our tests, it missed measured formation enthalpies by 0.05 eV per atom and volumes by 1.5% on average. Its competing phases and elements may have used any of our builds. Put on one zero, their energies agreed within 0.13 meV per atom in nine of ten, but about one magnetic run in fifty ended in another state."}, "notes": ["A learned potential took the relaxation's first steps, and DFT finished it. No distortion of lower symmetry was looked for, except any that an order of spins or orbitals brings, so the crystal may be unstable against one.", "The values with spin–orbit coupling rest on a further run, with no atom moved. All the others leave it out.", "The hull is built from a list of measured and predicted phases of these elements, in the same method. Most of those were relaxed by a learned potential and then loosely by DFT, which in a few left the potential's cell as it was.", "In our tests the cohesive energies of 22 transition metals missed by 0.4 eV per atom on average, and a compound carries its elements' errors in proportion.", "The states at the Fermi level are averaged over about 0.1 eV.", "A label such as Be1 counts that element's sites, in the structure's order.", "The formation energy is relative to hcp Hf, bcc Mo and hcp Be.", "Our list of phases has no other structure of this formula, so none was compared."], "values": {"formation_energy_eV_per_atom": -0.308, "energy_above_hull_meV_per_atom": 0, "cohesive_energy_eV_per_atom": 4.63, "band_gap_eV": 0.0, "states_at_fermi_level_per_eV_per_atom": 0.09, "unenhanced_sommerfeld_coefficient_mJ_per_K2_per_mol_of_atoms": 0.22, "density_g_per_cm3": 6.15, "volume_Å3_per_atom": 10.16, "magnetic_order": "none", "formation_energy_with_spin_orbit_eV_per_atom": -0.308, "band_gap_with_spin_orbit_eV": 0.0, "states_at_fermi_level_with_spin_orbit_per_eV_per_atom": 0.09, "dimensions_of_bonding": 3, "is_polar": false, "nearest_neighbours_Å": {"Be–Be": 2.19, "Mo–Be": 2.55, "Hf–Be": 2.58}, "neighbours": {"Hf": "18 Be (6 at 2.58 and 12 at 2.85 Å) and 2 Mo at 3.06 Å", "Mo": "12 Be (3 at 2.55, 6 at 2.58 and 3 at 2.62 Å), 3 Mo at 2.74 Å and 1 Hf at 3.06 Å", "Be1": "6 Be at 2.19 Å and 6 Mo at 2.62 Å [icosahedron]", "Be2": "9 Be (6 at 2.19 and 3 at 2.58 Å) and 3 Hf at 2.58 Å", "Be3": "7 Be (3 at 2.19, 2 at 2.21 and 2 at 2.27 Å), 3 Mo (1 at 2.55 and 2 at 2.58 Å) and 2 Hf at 2.85 Å [icosahedron]"}, "lowest_mixture_of_other_formulas": [{"formula": "HfBe5", "space_group": "P6/mmm", "share_of_atoms": 0.5, "formation_energy_eV_per_atom": -0.251, "structure_is_from": "the Materials Project"}, {"formula": "MoBe2", "space_group": "P6_3/mmc", "share_of_atoms": 0.5, "formation_energy_eV_per_atom": -0.334, "structure_is_from": "the Materials Project"}], "energy_above_that_mixture_meV_per_atom": -16}, "structure": {"cell": {"a": 4.472, "c": 21.117}, "sites": [["Hf", "3a", 0, 0, 0], ["Mo", "6c", 0, 0, 0.1449], ["Be", "3b", 0, 0, 0.5], ["Be", "6c", 0, 0, 0.3341], ["Be", "18h", 0.1645, 0.8355, 0.2497]], "relaxed_in": "r²SCAN", "before_relaxation": {"source": "a calculated one from the Open Quantum Materials Database", "space_group": "R-3m", "cell": {"a": 4.482, "c": 21.143}, "sites": [["Hf", "3a", 0, 0, 0], ["Mo", "6c", 0, 0, 0.1448], ["Be", "3b", 0, 0, 0.5], ["Be", "6c", 0, 0, 0.334], ["Be", "18h", 0.1645, 0.8355, 0.2497]]}}, "notes_on_the_results": {"notes": ["The relaxed crystal is itself among the listed phases, one from OQMD.", "No moments survive from a start with parallel spins.", "It has no gap, as the valence and conduction bands overlap, by at least 0.24 eV.", "With spin–orbit coupling it has no gap, as the valence and conduction bands overlap by at least 0.21 eV. Without it there is none, as they overlap by at least 0.24 eV. The two overlaps come from different k-points, so a change in them needn't all be the coupling's."]}, "run_times": {"relaxation_and_ground_state": ["The learned potential PET-MAD, first guess at the structure, which DFT may not use (12 atoms): 13 s on 4 vCPUs (AMD EPYC).", "r²SCAN single point, 4 runs (12 atoms): from 8 s (256 k-points, light settings) to 17 s (864 k-points) on 4 vCPUs (Intel Xeon), summing to 52 s.", "r²SCAN relaxation (12 atoms, 196 k-points, 6 steps): 15 s on 4 vCPUs (Intel Xeon).", "r²SCAN relaxation (12 atoms, 338 k-points, 4 steps): 8 s on 16 vCPUs (Intel Xeon).", "r²SCAN single point with band energies, 2 runs (12 atoms, 392 k-points): 7 s (bands at 213 k-points) and 9 s (bands at 664 k-points) on 16 vCPUs (Intel Xeon).", "r²SCAN single point with band energies, 2 runs (12 atoms, 392 k-points): 16 s (bands at 45 k-points) and 16 s (bands at 30 k-points) on 4 vCPUs (Intel Xeon).", "r²SCAN single point with density of states (12 atoms, 196 k-points, 1,568-point k-mesh for the density of states): 5 s on 16 vCPUs (Intel Xeon).", "r²SCAN+SOC single point with density of states (12 atoms, 196 k-points, 1,568-point k-mesh for the density of states): 69 s on 16 vCPUs (Intel Xeon).", "r²SCAN+SOC single point with band energies (12 atoms, 196 k-points, bands at 11 k-points): 7 s on 16 vCPUs (Intel Xeon).", "Together these used 35 vCPU-minutes."]}}